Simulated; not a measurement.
{"formula": "C9H15N5O3", "space_group": "P-1", "property": "band gap under pressure", "method": {"name": "r²SCAN+rVV10, from cells of slightly less and more volume with the shape and atoms relaxed, at 0 K", "program": "dft", "known_error": "In our tests of r²SCAN on nine mostly stiff crystals without moments, the gap's dE/d ln V was on average 1.0 eV from the measured one and its dE/dP 7 meV per GPa, though a soft crystal's error per GPa can be many times that."}, "notes": ["Its molecules, chains or layers are only weakly bound to one another, so the modulus, and any slope per GPa, is rough."], "caution": "Some of these results are doubtful; see the notes after them.", "structure": {"cell": {"a": 7.771, "b": 8.379, "c": 8.881, "alpha": 75.24, "beta": 84.49, "gamma": 65.04}, "sites": [["C", "2i", 0.0653, 0.2533, 0.274], ["C", "2i", 0.1425, 0.8295, 0.158], ["C", "2i", 0.1756, 0.543, 0.1263], ["C", "2i", 0.186, 0.7007, 0.3181], ["C", "2i", 0.2081, 0.3945, 0.4128], ["C", "2i", 0.2273, 0.7012, 0.0496], ["C", "2i", 0.2582, 0.0801, 0.5074], ["C", "2i", 0.3205, 0.2566, 0.6646], ["C", "2i", 0.3339, 0.0852, 0.6485], ["H", "2i", -0.0112, 0.904, 0.1389], ["H", "2i", 0.0035, 0.1567, 0.3231], ["H", "2i", 0.048, 0.6119, 0.756], ["H", "2i", 0.0359, 0.5691, 0.0851], ["H", "2i", 0.0907, 0.7534, 0.4088], ["H", "2i", 0.1476, 0.2166, 0.1719], ["H", "2i", 0.1728, 0.7611, 0.9306], ["H", "2i", 0.2049, 0.9269, 0.144], ["H", "2i", 0.2795, 0.4135, 0.1065], ["H", "2i", 0.3311, 0.6617, 0.3551], ["H", "2i", 0.3542, 0.627, 0.6175], ["H", "2i", 0.3811, 0.6553, 0.0453], ["H", "2i", 0.3734, 0.3924, 0.7989], ["H", "2i", 0.3996, 0.7202, 0.7269], ["H", "2i", 0.4256, 0.159, 0.8837], ["O", "2i", 0.2494, 0.9464, 0.4829], ["O", "2i", 0.3989, 0.6041, 0.7218], ["O", "2i", 0.4827, 0.9163, 0.8769], ["N", "2i", 0.1686, 0.5401, 0.2941], ["N", "2i", 0.1852, 0.2454, 0.3956], ["N", "2i", 0.2645, 0.4033, 0.546], ["N", "2i", 0.3664, 0.2733, 0.7981], ["N", "2i", 0.4124, 0.9245, 0.7508]], "relaxed_in": "r²SCAN+rVV10", "starting_structure": "a measured one from the Crystallography Open Database"}, "values": {"gap_slope_with_pressure_meV_per_GPa": -27.9, "gap_slope_with_log_volume_eV": 0.45, "least_direct_gap_slope_with_log_volume_eV": 0.47, "hydrostatic_bulk_modulus_GPa": 16.3}, "ground_state": {"method": "r²SCAN+rVV10", "program": "dft", "energy_above_hull_meV_per_atom": 216, "band_gap_eV": 1.72, "magnetic_order": "none"}, "notes_on_the_results": {"notes": ["With 2% less and more volume (steps of 0.02 in ln V), and the shape and atoms relaxed, the pressure changes by +0.35 and −0.30 GPa, which is a bulk modulus of 16.3 GPa. Each 1% of volume changes a by 0.50%, b by 0.18% and c by 0.31%, and the angles too.", "The r²SCAN+rVV10 gap changes by −9 meV when squeezed and by +9 meV when stretched, so dE/d ln V is 0.45 eV and dE/dP is −27.9 meV per GPa.", "The least direct gap changes by −10 meV when squeezed and by +9 meV when stretched, so its dE/d ln V is 0.47 eV and its dE/dP is −29.2 meV per GPa.", "A slope of under 1 eV in the volume is within the method's error, so even its sign is unsure.", "The remaining notes are on the crystal's structure and ground state.", "In our tests on crystals of molecules, so narrow a gap in r²SCAN+rVV10 was typically 25 to 40% narrower than HSE06's, which may itself be too narrow."]}, "run_times": {"this_property": ["r²SCAN+rVV10 relaxation in a fixed cell, 11 runs (64 atoms, 90 k-points): from 32 s (1 step) to 2.5 min (11 steps) on 16 vCPUs (Intel Xeon), summing to 16 min.", "r²SCAN+rVV10 single point with band energies, 3 runs (64 atoms, 3×3×3 k-mesh, bands at 54 k-points): 14 to 19 s each on 16 vCPUs (Intel Xeon), summing to 48 s.", "Together these used 4.5 vCPU-hours."]}}